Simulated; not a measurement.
{"formula": "MgAl2Se4", "space_group": "R-3m", "property": "Seebeck coefficient against doping and temperature", "of": {"carriers": "electrons"}, "method": {"name": "Boltzmann equation at a constant relaxation time, on HSE06's bands with spin–orbit coupling, as our own script fitted them to its levels and r²SCAN's", "program": "The DFT code and BoltzTraP2 26.3.1", "known_error": "In our only tests with gaps over 1 eV in r²SCAN, on three oxides and TiCoSb, whose gaps reach 2.2 eV, it fell short of all 14 measured coefficients, typically by a third. Our checks add no k-points between the lines that a note describes, so a value can occasionally be off by several times what they show, above all where many bands cross near an edge, as in a supercell."}, "notes": ["Each mass is that of one parabolic band with as many electrons and the same conductivity or Seebeck coefficient.", "The values without an axis are for grains of all orientations side by side.", "While one sign of carrier conducts, the coefficient depends on how the relaxation time changes with energy, and not on its length. The second set of values has scattering in proportion to the density of states, which in doped crystals missed measurements by more, nearly always falling short, and sometimes had the wrong sign.", "Doping only moves the Fermi level in the static crystal's bands, which is crude at 10²¹ per cm³. Phonon drag and polarons are left out, and whether the crystal can be so doped or so heated isn't calculated.", "The remaining notes are on the crystal's structure and ground state.", "The gap in r²SCAN+rVV10 is typically 20 to 30% too narrow, by our tests."], "caution": "Some of these results are doubtful; see the notes after them.", "values": {"net_doping_per_cm3": [1e+18, 1e+19, 1e+20, 1e+21], "seebeck_coefficient_microvolt_per_K": {"300 K": [-292, -120, -62, -55], "600 K": [-397, -215, -141, -96], "900 K": [-517, -332, -216, -126]}, "seebeck_coefficient_with_scattering_by_density_of_states_microvolt_per_K": {"300 K": [-246, -82, 25, -34], "600 K": [-331, -145, -4, -27], "900 K": [-394, -203, -45, -21]}, "seebeck_coefficient_by_axis_microvolt_per_K": {"a": {"300 K": [-293, -121, -67, -57], "600 K": [-402, -220, -151, -100], "900 K": [-529, -344, -228, -130]}, "c": {"300 K": [-288, -115, -39, -9], "600 K": [-380, -193, -81, -27], "900 K": [-457, -267, -127, -45]}}, "conductivity_over_relaxation_time_1e18_per_ohm_m_s": {"300 K": [0.14, 1.3, 10, 70], "600 K": [0.13, 1.2, 9.6, 69], "900 K": [0.11, 1.0, 8.8, 68]}, "conductivity_over_relaxation_time_by_axis_1e18_per_ohm_m_s": {"a": {"300 K": [0.16, 1.6, 13, 99], "600 K": [0.15, 1.5, 12, 98], "900 K": [0.13, 1.3, 12, 97]}, "c": {"300 K": [0.087, 0.81, 5.0, 12], "600 K": [0.075, 0.71, 4.2, 11], "900 K": [0.054, 0.51, 3.2, 10]}}, "undoped_seebeck_coefficient_microvolt_per_K": {"900 K": -903}, "undoped_seebeck_coefficient_with_scattering_by_density_of_states_microvolt_per_K": {"900 K": -1085}, "undoped_seebeck_coefficient_by_axis_microvolt_per_K": {"a": {"900 K": -856}, "c": {"900 K": -1173}}, "undoped_conductivity_over_relaxation_time_1e18_per_ohm_m_s": {"900 K": 2.9e-05}, "undoped_conductivity_over_relaxation_time_by_axis_1e18_per_ohm_m_s": {"a": {"900 K": 3.7e-05}, "c": {"900 K": 1.3e-05}}, "undoped_carriers_of_each_sign_per_cm3": {"900 K": 240000000000000.0}, "fermi_level_above_the_conduction_band_bottom_eV": {"300 K": [-0.02, 0.07, 0.3, 0.49], "600 K": [-0.1, 0.04, 0.25, 0.48], "900 K": [-0.22, -0.03, 0.19, 0.47]}, "conductivity_mass_in_electron_masses": {"300 K": [0.21, 0.21, 0.27, 0.4], "600 K": [0.22, 0.23, 0.29, 0.41], "900 K": [0.26, 0.27, 0.32, 0.41]}, "seebeck_mass_in_electron_masses": {"300 K": [0.21, 0.21, 0.46, 1.8], "600 K": [0.24, 0.25, 0.6, 1.7], "900 K": [0.4, 0.44, 0.79, 1.6]}, "highest_power_factor_over_relaxation_time_1e10_W_per_m_K2_s": {"300 K": 22, "600 K": 64, "900 K": 110}, "doping_at_that_power_factor_per_cm3": {"300 K": 7e+20, "600 K": 9e+20, "900 K": 1e+21}, "seebeck_coefficient_at_that_power_factor_microvolt_per_K": {"300 K": -67, "600 K": -103, "900 K": -126}, "with_a_coefficient_of_at_least_100_microvolt_per_K": {"highest_power_factor_over_relaxation_time_1e10_W_per_m_K2_s": {"300 K": 1.9}, "doping_at_that_power_factor_per_cm3": {"300 K": 8e+18}, "seebeck_coefficient_at_that_power_factor_microvolt_per_K": {"300 K": -134}}, "gap_of_these_bands_eV": 1.95}, "structure": {"cell": {"a": 3.875, "c": 38.693}, "sites": [["Mg", "3a", 0, 0, 0], ["Al", "6c", 0, 0, 0.2372], ["Se", "6c", 0, 0, 0.1234], ["Se", "6c", 0, 0, 0.2962]], "relaxed_in": "r²SCAN+rVV10", "starting_structure": "a calculated one from the Materials Project"}, "ground_state": {"method": "r²SCAN+rVV10", "program": "dft", "energy_above_hull_meV_per_atom": 23, "magnetic_order": "none"}, "notes_on_the_results": {"notes": ["The bands are r²SCAN's, corrected by a fit to HSE06's own levels at 52 k-points. Near the edges the fit misses a point that is left out of it by about 1 meV, on average.", "The bands have a gap of 1.95 eV, against a gap of 1.65 eV in r²SCAN with spin–orbit coupling.", "The sums count the calculated bands' states within 1.2 eV of the band edges, with BoltzTraP2's limit on the Fermi function's argument (fd._FD_XMAX) set to 60. For the second set, our script finds the mean squared velocity at each energy in bins of 0.005 meV, on up to eight randomly shifted k-meshes.", "BoltzTraP2 interpolated the bands from 1,146 k-points that symmetry leaves distinct, and misses further points near the edges by about 1 meV. The crystal's lattice planes lie up to 12.9 Å apart, so each k-point near a band edge was put on a line of 16 across the zone, at right angles to those planes. As a check, the sums were repeated with lines of half as many, and with a Fourier series that is smoother from one line to the next, each time with other random shifts. That changes the given tables of Seebeck coefficients and conductivities by 1% or less, with a coefficient's size taken as at least 86 μV/K and at most 500.", "The undoped values hang on the gap, and the coefficient above all on the assumption that electrons and holes have the same relaxation time. At 900 K they hold only for a perfect crystal, since a real one's defects can outnumber so few carriers. At 300 and 600 K so few carriers cross the gap that they aren't given.", "The highest power factor is sought among the dopings of 10¹⁷ to 10²¹ per cm³ that give the coefficient the carriers' own sign, and leave the Fermi level within 0.5 eV of the gap. At 900 K it is still rising at one of those limits. At 300 K its coefficient is under 100 μV/K in size, so the carriers' own conduction of heat would leave a poor thermoelectric.", "The remaining notes are on the crystal's structure and ground state.", "The crystal lies 23 meV per atom above another structure of this formula, one built by analogy with a form of ZnAl₂Se₄, in space group I-4."]}, "run_times": {"this_property": ["r²SCAN single point, 2 runs (7 atoms): 10 s (256 k-points) and 11 s (64 k-points) on 4 vCPUs.", "r²SCAN single point with band energies, 2 runs (7 atoms, 64 k-points): 8 s (bands at 3 k-points) and 9 s (bands at 59 k-points) on 4 vCPUs (AMD EPYC).", "r²SCAN+SOC single point with band energies, 9 runs (7 atoms, 64 k-points): from 10 s (bands at 30 k-points) to 36 s (bands at 163 k-points) on 16 vCPUs, summing to 3.6 min.", "r²SCAN+SOC single point with band energies, 3 runs (7 atoms, 64 k-points): from 13 s (bands at 3 k-points) to 16 s (bands at 9 k-points) on 4 vCPUs (AMD EPYC), summing to 44 s.", "Gaussian-process model of a hybrid's correction to the bands, 3 runs: 1 s each on 4 vCPUs (AMD EPYC), summing to 3 s.", "HSE06+SOC single point with band energies, 2 runs (7 atoms, 25 k-points, light settings): 72 s (bands at 20 k-points) and 1.9 min (bands at 27 k-points) on 16 vCPUs (AMD EPYC).", "BoltzTraP2, band interpolation and Boltzmann transport, 3 runs (7 atoms, 6 bands): from 30 s to 50 s (both of those: 1,146 irreducible k-points) on 4 vCPUs (AMD EPYC), summing to 1.9 min.", "Together these used 2.0 vCPU-hours."]}}